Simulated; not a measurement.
{"formula": "HgP2", "space_group": "R3m", "property": "electric field gradients and quadrupole couplings", "method": {"name": "r²SCAN+rVV10", "program": "dft", "known_error": "These runs use's own PAW data, which differ from the ground state's."}, "notes": ["The gradients are for atoms at rest. Vzz is the tensor's principal value of largest size. A coupling is the size of eQVzz/h, for the isotope's tabulated quadrupole moment Q (Stone, IAEA, INDC(NDS)-0833, 2021). A site's number counts its element's sites in the structure's order.", "Spin–orbit coupling is left out, which can move the gradients at and beside Hg. In our tests it moved some heavy elements' by next to nothing, and Bi's in Bi₂Se₃ by over half.", "We haven't compared a gradient at Hg with measurement, so the known error doesn't cover it.", "The remaining notes are on the crystal's structure and ground state.", "Without spin–orbit coupling, a narrow gap in r²SCAN+rVV10 of a compound of Sb, Te, Hg or Tl can be too wide as well as too narrow."], "caution": "The crystal's structure or ground state is in some doubt; see the notes after the results.", "values": {"sites": {"Hg": {"Vzz_1e21_V_per_m2": 9.04, "asymmetry": 0.0, "Vzz_axis": "along c", "isotope": "201Hg", "quadrupole_coupling_size_MHz": 84.6, "highest_NQR_line_MHz": 42.3}, "P1": {"Vzz_1e21_V_per_m2": -5.97, "asymmetry": 0.0}, "P2": {"Vzz_1e21_V_per_m2": -5.96, "asymmetry": 0.0}}}, "structure": {"cell": {"a": 3.263, "c": 22.164}, "sites": [["Hg", "3a", 0, 0, 0], ["P", "3a", 0, 0, 0.1975], ["P", "3a", 0, 0, 0.4753]], "relaxed_in": "r²SCAN+rVV10", "starting_structure": "a calculated one from the Alexandria database"}, "ground_state": {"method": "r²SCAN+rVV10", "program": "dft", "energy_above_hull_meV_per_atom": 41, "magnetic_order": "none"}, "notes_on_the_results": {"notes": ["The remaining notes are on the crystal's structure and ground state.", "Another structure of this formula, one built by analogy with a form of CdP₂, in space group Pna2_1, lies 37 meV per atom below the crystal."]}, "run_times": {"this_property": ["r²SCAN+rVV10 single point with electric field gradients (3 atoms, 722 k-points): 11 s on 4 vCPUs (Intel Xeon)."]}}